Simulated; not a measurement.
{"formula": "Rh5Ga2Al", "space_group": "Pbam", "property": "relaxed structure and formation energy", "method": {"name": "r²SCAN", "program": "dft", "known_error": "On alloys and other crystals with few anions or none in our tests, it missed measured formation enthalpies by 0.05 eV per atom and volumes by 1.5% on average. Its competing phases and elements may have used any of our builds. Put on one zero, their energies agreed within 0.13 meV per atom in nine of ten, but about one magnetic run in fifty ended in another state."}, "notes": ["A learned potential took the relaxation's first steps, and DFT finished it. No distortion of lower symmetry was looked for, except any that an order of spins or orbitals brings, so the crystal may be unstable against one.", "The hull is built from a list of measured and predicted phases of these elements, in the same method. Most of those were relaxed by a learned potential and then loosely by DFT, which in a few left the potential's cell as it was.", "In our tests the cohesive energies of 22 transition metals missed by 0.4 eV per atom on average, and a compound carries its elements' errors in proportion.", "The states at the Fermi level are averaged over about 0.1 eV.", "A label such as Rh1 counts that element's sites, in the structure's order.", "The formation energy is relative to fcc Rh, α-Ga and fcc Al.", "Our list of phases has no other structure of this formula, so none was compared."], "structure": {"cell": {"a": 5.222, "b": 10.087, "c": 4.138}, "sites": [["Rh", "2a", 0, 0, 0], ["Rh", "4g", 0.143, 0.2698, 0], ["Rh", "4h", 0.1658, 0.6135, 0.5], ["Ga", "4h", 0.1511, 0.8684, 0.5], ["Al", "2c", 0, 0.5, 0]], "relaxed_in": "r²SCAN", "before_relaxation": {"source": "a calculated one from the Alexandria database", "space_group": "Pbam", "cell": {"a": 5.285, "b": 10.187, "c": 4.174}, "sites": [["Rh", "2a", 0, 0, 0], ["Rh", "4g", 0.1425, 0.2697, 0], ["Rh", "4h", 0.1651, 0.6127, 0.5], ["Ga", "4h", 0.149, 0.8672, 0.5], ["Al", "2c", 0, 0.5, 0]]}}, "values": {"formation_energy_eV_per_atom": -0.641, "energy_above_hull_meV_per_atom": 16, "cohesive_energy_eV_per_atom": 5.2, "band_gap_eV": 0.0, "states_at_fermi_level_per_eV_per_atom": 0.57, "unenhanced_sommerfeld_coefficient_mJ_per_K2_per_mol_of_atoms": 1.34, "density_g_per_cm3": 10.37, "volume_Å3_per_atom": 13.62, "magnetic_order": "none", "dimensions_of_bonding": 3, "is_polar": false, "nearest_neighbours_Å": {"Rh–Al": 2.44, "Rh–Ga": 2.54}, "neighbours": {"Rh1": "4 Ga at 2.58 Å, 2 Al at 2.61 Å and 8 Rh (2 at 2.82, 4 at 2.94 and 2 at 2.98 Å)", "Rh2": "1 Al at 2.44 Å, 4 Ga (2 at 2.54 and 2 at 2.93 Å) and 8 Rh at 2.64 to 2.98 Å", "Rh3": "2 Al at 2.52 Å, 4 Ga at 2.54 to 2.69 Å and 7 Rh at 2.79 to 2.94 Å", "Ga": "10 Rh at 2.54 to 2.93 Å", "Al": "8 Rh (2 at 2.44, 4 at 2.52 and 2 at 2.61 Å) [cube]"}, "shortest_distances_of_other_pairs_Å": {"Ga–Al": 3.06, "Ga–Ga": 3.09}, "lowest_mixture_of_other_formulas": [{"formula": "Rh2Ga", "space_group": "Pnma", "share_of_atoms": 0.75, "formation_energy_eV_per_atom": -0.487, "structure_is_from": "Alexandria"}, {"formula": "RhAl", "space_group": "Pm-3m", "share_of_atoms": 0.25, "formation_energy_eV_per_atom": -1.167, "structure_is_from": "the Materials Project"}], "energy_above_that_mixture_meV_per_atom": 16}, "notes_on_the_results": {"notes": ["The relaxed crystal is itself among the listed phases, one from Alexandria.", "No lower state came from starting with parallel or opposed spins."]}, "run_times": {"relaxation_and_ground_state": ["The learned potential PET-MAD, first guess at the structure, which DFT may not use (16 atoms): 13 s on 4 vCPUs (Intel Xeon).", "r²SCAN single point, 2 runs (16 atoms): 17 s (168 k-points, light settings) and 21 s (48 k-points, spin-polarised) on 4 vCPUs (AMD EPYC).", "r²SCAN single point, 10 runs (16 atoms): from 10 s to 20 s (both of those: 168 k-points, spin-polarised, light settings) on 16 vCPUs (AMD EPYC), summing to 2.2 min.", "r²SCAN relaxation (16 atoms, 180 k-points, 5 steps): 13 s on 16 vCPUs (AMD EPYC).", "r²SCAN single point with band energies (16 atoms, 210 k-points, bands at 197 k-points): 24 s on 16 vCPUs (AMD EPYC).", "Together these used 48 vCPU-minutes."]}}